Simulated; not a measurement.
{"material": "amorphous Hf₆₀La₃₃Sc₇ oxide", "family": "amorphous high-κ oxides", "design": {"base": "Hf", "second": "La", "second_percent": 33, "third": "Sc", "third_percent": 7, "fourth": null, "fourth_percent": 0, "nitrogen": 0}, "nominal_atomic_percent": {"Hf": 21.43, "La": 11.79, "O": 64.29, "Sc": 2.5}, "method": "One cell of this glass, which learned potentials quenched from the melt and DFT then relaxed. One cell's values scatter about the glass's. Springs kept the hot anions from pairing. So fast a quench leaves more disorder than a real glass has, and the composition may really crystallise or unmix. VASP then calculated the cells in r²SCAN+rVV10 at one k-point, without spin. A cell counts as relaxed if no force is over 0.15 eV/Å. A learned potential proposes how the ions follow a strain or a field, and directions in which it slides are pinned. That can leave one cell's modulus a fifth too high. The moduli are Voigt's averages, an upper bound. Neighbours are counted within 1.32 times the cation's usual distance to its three nearest anions, and their means are over the cations. The mean bond length averages each kind of bond's median. The formation energy is from the elements' crystals and molecules, whose runs had their own cutoff and k-meshes, with no correction. The electrons' responses are plain r²SCAN's. The spectrum is of independent electrons on a finer mesh, with the empty bands raised by HSE06's shift. Tauc's line is fitted where α is 30,000 to 200,000 per cm, and no gap is given where it ends well below the cells' lowest transitions. The index is at 633 nm, from ε∞ in a finite field, with that spectrum's dispersion.", "check_against_measurements": {"summary": "Against measurements on dense films and bulk glasses of oxides and oxynitrides, this method's mean error, and its root-mean-square error in a change, were: density 1% low and 5% (45 cases); Young's modulus 18% low and 21% (29 cases); index 1% high and 3% (34 cases); dielectric constant κ 3% low and 37% (76 cases); Tauc gap 13% low and 23% (31 cases, and 1 with no value). Over amorphous materials of all sorts, they were 1% high and 2% for 50 bond lengths, and 1% high and 13% for 53 coordination numbers. No formation energy or thermal conductivity was compared.", "properties": {"density": {"bar": "met", "least_change_taken_as_resolved": "12%"}, "Young's modulus": {"bar": "missed, with an error in a change of 21% (23% among films), against a bar of 11% and 64% for predicting no change", "least_change_taken_as_resolved": "26%"}, "refractive index": {"bar": "missed, with an error in a change of 4.1% among films, against a bar of 3.5% and 19% for predicting no change", "least_change_taken_as_resolved": "7%"}, "dielectric constant κ": {"bar": "missed, with an error in a change of 37% (45% among films), against a bar of 15% and 90% for predicting no change", "least_change_taken_as_resolved": "57%"}, "Tauc gap": {"bar": "missed, with an error in a change of 23%, against a bar of 9% and 39% for predicting no change", "least_change_taken_as_resolved": "26%"}, "mean bond length": {"bar": "missed, with an error in a change of 2.7% among films, against a bar of 2% and 22% for predicting no change", "least_change_taken_as_resolved": "4%"}, "mean coordination number": {"bar": "missed, with an error in a change of 13% (15% among films), against a bar of 10% and 69% for predicting no change", "least_change_taken_as_resolved": "17%"}}}, "known_limit": "In the comparison with measurements, five of nine films with much La or Zr had a calculated κ of 1.6 to 1.8 times the measured one, though two of LaLuO₃ had a third too little. So a rise in κ that comes from adding either may not be real.", "atoms_in_the_cell": {"Hf": 21, "La": 11, "O": 63, "Sc": 3}, "density_g_per_cm3": 7.955, "youngs_modulus_gpa": 128.647, "mean_coordination": 6.457, "mean_bond_length_angstrom": 2.23, "formation_energy_ev_per_atom": -3.77, "bulk_modulus_gpa": 105.311, "shear_modulus_gpa": 49.617, "failures": [], "structure_from_the_learned_potential": {"cubic_cell_side_angstrom": 11.121, "positions_angstrom": {"Hf": [[9.528, 9.386, 7.999], [6.139, 4.154, 2.215], [0.346, 6.37, 9.04], [2.461, 4.737, 0.011], [3.121, 4.376, 3.319], [2.153, 6.711, 5.481], [10.16, 10.18, 2.165], [3.48, 7.812, 8.774], [0.843, 6.928, 1.983], [1.445, 2.374, 9.462], [6.325, 9.32, 9.192], [1.928, 2.269, 5.567], [8.062, 10.279, 4.678], [7.425, 0.674, 7.345], [6.929, 9.621, 1.192], [9.471, 2.795, 4.401], [7.904, 1.542, 1.785], [0.66, 9.952, 4.966], [4.465, 1.153, 2.544], [9.74, 0.675, 10.345], [10.345, 5.679, 5.431]], "La": [[2.145, 9.881, 0.244], [5.642, 6.601, 11.02], [4.294, 8.457, 3.404], [10.023, 4.221, 0.625], [6.074, 3.145, 5.431], [3.577, 4.335, 7.771], [5.119, 1.431, 10.107], [6.358, 7.061, 6.367], [4.248, 10.706, 6.106], [8.925, 3.609, 8.131], [8.118, 6.746, 3.206]], "O": [[3.601, 0.605, 0.9], [1.136, 3.067, 0.329], [1.714, 5.017, 2.048], [10.831, 10.44, 9.222], [9.807, 5.208, 9.555], [6.374, 0.049, 2.427], [3.941, 10.828, 3.729], [10.171, 3.875, 6.2], [3.27, 6.544, 7.134], [6.919, 2.297, 8.403], [2.171, 0.511, 9.446], [9.566, 4.707, 3.805], [8.674, 10.923, 0.819], [8.681, 6.589, 5.708], [5.868, 8.013, 1.725], [1.726, 2.675, 7.484], [8.599, 2.285, 11.11], [4.777, 3.089, 3.431], [1.448, 4.614, 9.213], [2.443, 8.091, 1.8], [8.634, 8.712, 1.864], [10.002, 9.357, 4.11], [3.945, 2.159, 5.992], [3.42, 3.148, 9.939], [9.95, 7.816, 9.259], [1.551, 8.114, 9.313], [0.059, 0.392, 0.717], [0.546, 6.308, 6.92], [1.696, 0.204, 6.102], [9.926, 6.41, 1.524], [9.001, 10.718, 6.405], [0.066, 9.258, 6.82], [10.528, 2.194, 9.242], [7.582, 8.817, 7.649], [5.682, 10.981, 8.141], [6.536, 0.241, 5.544], [4.273, 4.796, 1.403], [8.229, 2.25, 6.048], [8.88, 0.464, 3.362], [0.193, 2.006, 4.47], [0.79, 10.832, 3.074], [5.735, 4.766, 6.939], [7.534, 2.892, 3.28], [2.101, 8.642, 4.893], [7.465, 8.32, 10.636], [3.627, 5.98, 9.951], [3.192, 9.501, 7.762], [0.519, 6.608, 4.074], [4.796, 8.496, 5.608], [3.467, 6.263, 4.034], [7.136, 8.614, 4.281], [4.322, 8.854, 10.316], [8.358, 10.907, 9.012], [6.01, 2.291, 1.163], [6.323, 5.317, 3.842], [6.211, 10.67, 10.781], [9.955, 2.483, 2.272], [2.476, 2.329, 3.205], [0.907, 6.156, 0.005], [5.578, 7.48, 8.628], [7.307, 5.296, 1.073], [11.094, 8.725, 1.039], [2.225, 4.361, 5.215]], "Sc": [[1.413, 10.272, 8.056], [0.733, 1.7, 2.335], [9.436, 7.789, 0.125]]}}, "structure_relaxed_by_dft": {"cubic_cell_side_angstrom": 11.025, "positions_angstrom": {"Hf": [[9.403, 9.226, 7.752], [6.093, 4.106, 2.215], [0.439, 6.441, 9.059], [2.554, 4.743, 0.036], [2.896, 4.6, 3.657], [2.388, 7.476, 5.688], [9.976, 10.049, 1.967], [3.496, 7.798, 8.676], [0.889, 6.926, 2.014], [1.353, 2.33, 9.506], [6.327, 9.342, 9.018], [1.516, 2.244, 5.642], [7.806, 10.109, 4.444], [7.51, 0.696, 7.179], [6.897, 9.214, 1.048], [9.453, 2.569, 4.288], [7.441, 1.196, 1.81], [0.442, 10.218, 4.787], [3.888, 1.514, 2.669], [9.251, 0.83, 10.042], [10.898, 5.34, 5.504]], "La": [[1.812, 9.779, 0.193], [5.818, 6.218, 10.661], [4.24, 8.585, 3.168], [9.891, 4.027, 0.638], [5.969, 3.119, 5.368], [3.364, 4.316, 7.633], [4.504, 0.987, 10.109], [6.076, 6.925, 6.266], [4.118, 10.751, 6.054], [9.092, 3.823, 7.879], [8.322, 6.504, 3.299]], "O": [[2.953, 0.798, 1.088], [1.264, 3.089, 0.452], [1.915, 5.123, 2.052], [10.551, 10.745, 8.722], [9.67, 5.54, 9.794], [6.579, 10.405, 2.662], [4.085, 10.974, 3.721], [10.672, 3.346, 5.978], [3.692, 6.541, 7.005], [7.956, 1.958, 8.684], [2.216, 0.457, 9.329], [9.558, 4.631, 4.083], [8.515, 10.706, 0.675], [9.342, 5.798, 6.639], [5.592, 7.761, 1.38], [1.622, 2.59, 7.579], [8.326, 2.217, 0.357], [4.515, 3.406, 3.447], [1.344, 4.562, 9.197], [2.454, 8.145, 1.726], [8.558, 8.385, 1.773], [9.791, 9.334, 3.924], [3.745, 2.309, 5.934], [3.37, 3.097, 9.826], [10.016, 7.957, 9.182], [1.588, 8.238, 9.324], [10.919, 0.454, 0.431], [1.03, 6.422, 7.015], [1.729, 0.239, 6.195], [10.009, 6.198, 1.613], [8.86, 10.608, 6.181], [0.047, 9.148, 6.56], [10.365, 2.523, 9.548], [7.453, 8.642, 7.372], [5.674, 0.085, 8.004], [6.454, 0.355, 5.41], [4.482, 4.742, 1.041], [8.139, 2.391, 6.018], [8.793, 0.564, 3.244], [10.979, 1.221, 4.722], [0.737, 10.676, 2.718], [5.788, 4.552, 7.064], [7.468, 2.778, 3.154], [2.058, 9.071, 4.515], [7.43, 8.114, 10.38], [3.573, 6.033, 9.777], [2.782, 8.976, 7.167], [0.673, 6.658, 4.121], [4.565, 8.5, 5.427], [3.45, 6.411, 4.209], [7.186, 8.229, 4.448], [4.211, 9.406, 9.672], [8.125, 10.486, 8.867], [5.552, 2.001, 1.479], [6.388, 5.216, 3.872], [6.169, 10.599, 10.802], [10.361, 2.653, 2.471], [2.178, 2.4, 3.421], [1.086, 6.237, 0.014], [5.548, 7.487, 8.601], [7.399, 5.188, 1.146], [10.929, 8.561, 0.94], [1.894, 4.371, 5.347]], "Sc": [[1.301, 10.181, 7.907], [0.877, 1.602, 1.912], [9.334, 7.386, 11.02]]}}, "run_times": ["melt and quench on the learned potential PET-MAD-S 1.6 (with VASP's single points, to correct its pressure), 6 runs (98 to 101 atoms): 8,940 to 13,929 s each on 4 vCPUs (AMD EPYC).", "r²SCAN+rVV10 relaxation in VASP, 6 runs (98 to 101 atoms): 363 to 12,028 s each on 16 vCPUs (AMD EPYC, Intel Xeon).", "r²SCAN response to a field in VASP, 4 runs (98 to 101 atoms): 2,256 to 3,784 s each on 16 vCPUs (AMD EPYC, Intel Xeon).", "r²SCAN+rVV10 force constants in VASP, 4 runs (98 to 101 atoms): 871 to 2,076 s each on 16 vCPUs (AMD EPYC, Intel Xeon).", "r²SCAN+rVV10 elastic constants in VASP, 6 runs (98 to 101 atoms): 1,304 to 4,141 s each on 16 vCPUs (AMD EPYC, Intel Xeon).", "HSE06 levels in VASP, 4 runs (98 to 101 atoms): 256 to 661 s each on 16 vCPUs (AMD EPYC, Intel Xeon).", "r²SCAN optical spectrum in VASP, 4 runs (98 to 101 atoms): 968 to 1,320 s each on 16 vCPUs (AMD EPYC)."]}